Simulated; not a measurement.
{"what": "The least recoil energy that knocks Sn off a surface, as in sputtering and in the ion step of plasma atomic layer etching", "surface": "bare rutile SnO₂(110)", "kick": "It's given to the Sn atom, 25° from the outward normal, towards one azimuth that was drawn at random from those with no atom straight ahead.", "series": "Other records change the material, its ending, the modifier, its coverage, the kicked atoms or the angle.", "method": "Born–Oppenheimer molecular dynamics in plane-wave PAW DFT, with r²SCAN in VASP, a cutoff of 400 eV and no dipole correction. It has Γ alone, Gaussian smearing of 0.08 eV, whose free energy it follows, and the PAW files O and Sn_d.", "search": "The kicked atoms are given one common velocity, and the rest start still, at 0 K. Velocity Verlet moves them on VASP's forces, with no thermostat and a time step that keeps each move under about 0.1 Å. As bonds stretch, the electrons are solved again from spin-polarised starts, and a lower state is taken. A trial near the threshold then goes back to about where that state became the lower. The energy that it still gains is added to the outward motion of the kicked atoms and their ligands. A trial ends once the leading atom has turned back, or has come clear, with whatever it carries, by 2.5 Å more than the covalent radii's sum and at least 4 Å, or by 0.8 Å less once it's over the whole slab and pulled by under 0.2 eV/Å. One that does neither in 1.6 ps or 700 steps, or that nears the slab's next image, counts as not leaving. One that is clear counts as leaving if it has energy to spare. That is its kinetic energy along the normal, less the binding that remains and the numerical drift of the total energy, of which a hot molecule, or one with atoms that weren't kicked, is charged only its rise's share. The binding comes from the slab and the fragment calculated apart, each neutral and as it stands. Kicks are tried until one that takes it off and one that doesn't lie within 6%. That assumes that a stronger kick never does less, which can fail where the atom runs into others or can take them with it.", "limits": "This is one site and one direction, and counts only the first flight. What leaves is taken to be neutral, and the electrons stay in their lowest state that was found. Their total spin is free to change, which a real flight may be too quick for, and would then cost more. There are no vibrations, which would spread the threshold, and no spin–orbit coupling, which would lower it for a heavy open-shell atom. It isn't the ion energy at which sputtering begins, since an ion passes on only part of its energy, and that has to be turned outwards.", "check_against_measurements": "Three thresholds in r²SCAN were checked against electron-beam damage. A threshold's largest part is the energy to free an atom, which was checked by 24 elements' cohesive energies, without zero-point or spin–orbit terms. In r²SCAN those are a mean of 0.36 eV (6%) off, and the differences between elements 0.51 eV (25%), of which 94% have the right sign. The three thresholds meet the marks that were set beforehand, and those differences miss theirs, of 20%. Neither check has a surface of this sort, so it's unchecked.", "slab": "Sn₄₈O₉₆, over 129 Å². The slab was cut from the bulk crystal, with 4 trilayers, of which the lowest 2 are held. Its back is bare and relaxed. Binding on this face changes with the number of layers. On the bare slab, split water is bound about 0.1 eV (6%) more weakly than with five or six. Its lattice is r²SCAN+rVV10's, from our DFT code. Its free atoms were relaxed in r²SCAN in VASP, to a largest force of 0.03 eV/Å.", "threshold_in_r²SCAN": {"no_threshold": "The search was stopped unfinished, for want of computing time. A kick of 19.43 eV took the Sn off, as SnO. The threshold may be much lower."}, "the_kicked_atoms": {"about": "In r²SCAN, before the kick. Bonds are judged by distance, up to 1.25 times the covalent radii's sum, but none is counted between a compound's cations, and only one for an H on a non-metal. Bader's charges scatter by about 0.1 e between like atoms.", "kicked_mass_Da": 118.7, "depth_of_the_Sn_under_the_highest_atom_Å": 1.59, "bonds_to_the_rest_Å": {"Sn–O": [1.99, 2.05, 2.05, 2.05, 2.05]}, "in_the_way": "Going straight, a kicked Sn would pass 1.83 Å from O 132. They're 2.05 Å apart at rest, and their covalent radii sum to 2.05. So it probably has to squeeze past, and the threshold may not be a measure of its bonds alone.", "Bader_charges_e": {"the_kicked_Sn": 2.48, "mean_of_the_atoms_that_hold_it": {"O": -1.25}}, "the_slab's_gap_on_these_k_points_eV": 1.42}, "frozen_removal_energy": {"about": "The energy to take the kicked atoms far away with every atom frozen, theirs and the slab's, as single points on the r²SCAN structure. The slab and the free atoms are each neutral, and each the lowest that a few starting spins led to. The other methods start from r²SCAN's electronic states, and only rVV10 has long-range dispersion. Nothing relaxes, so it's more than a desorption energy.", "eV": {"r²SCAN": 14.9, "r²SCAN+rVV10": 15.23, "PBEsol": 14.51, "RPBE": 12.48, "HSE06": 15.48}, "the_methods": "agree that it costs energy", "spread_eV": 3.0, "spread_%_of_r²SCAN's": 20.1, "moments_in_r²SCAN_μB": {"free Sn": 2, "the slab that is left": 3.98}}, "trials_in_r²SCAN": [{"kick_eV": 19.43, "outcome": "SnO leaves", "after_fs": 270, "steps_calculated": 123, "highest_rise_Å": 6.12, "kinetic_energy_along_the_normal_eV": 0.4, "binding_that_remains_eV": 0.19, "spare_eV": 0.05, "gained_by_changes_of_spin_state_eV": 0.01, "drift_of_the_total_energy_%_of_the_kick": 1.5}, {"kick_eV": 21.3, "outcome": "SnO leaves", "after_fs": 222, "steps_calculated": 108, "highest_rise_Å": 6.59, "kinetic_energy_along_the_normal_eV": 2.17, "binding_that_remains_eV": 0.23, "spare_eV": 1.69, "gained_by_changes_of_spin_state_eV": 0.01, "drift_of_the_total_energy_%_of_the_kick": 1.7}, {"kick_eV": 23.35, "outcome": "SnO leaves", "after_fs": 185, "steps_calculated": 98, "highest_rise_Å": 6.4, "kinetic_energy_along_the_normal_eV": 3.44, "binding_that_remains_eV": 0.22, "spare_eV": 3.02, "gained_by_changes_of_spin_state_eV": 0.02, "drift_of_the_total_energy_%_of_the_kick": 1.2}], "the_slowest_flight_that_left": {"about": "In r²SCAN, after the kick of 19.43 eV. The rise, the kinetic energy and the pull are along the normal, for the centre of mass of the kicked atoms with any ligands that hung on them, less any that have broken away. Their moment is that within the PAW spheres, which hold only part of it.", "columns": ["fs", "rise_Å", "kinetic_energy_eV", "the_cell's_potential_energy_eV", "pull_back_eV_per_Å", "moment_μB"], "rows": [[11.16, 0.56, 14.45, 2.47, 3.41, 0.0], [21.92, 1.07, 13.3, 4.39, 0.78, 0.34], [33.29, 1.59, 12.64, 5.25, 0.92, 0.01], [43.09, 2.03, 11.81, 5.71, 2.77, 0.01], [55.48, 2.55, 9.99, 6.97, 4.06, 0.02], [69.08, 3.06, 7.69, 9.02, 4.79, 0.03], [84.57, 3.56, 5.21, 10.99, 5.1, 0.06], [102.31, 4.01, 2.9, 12.44, 5.11, 0.08], [133.07, 4.53, 1.81, 13.63, -8.83, 0.01], [161.05, 5.04, 1.32, 14.18, 4.42, 0.05], [196.09, 5.53, 1.69, 12.98, 4.3, 0.0], [251.33, 6.0, 0.53, 13.93, 3.44, 0.0]], "hardest_pull_eV_per_Å": 5.52, "at_a_rise_of_Å": 5.65, "as_SnO_comes_clear": {"angle_from_the_normal_deg": 65, "kinetic_energy_of_its_sideways_motion_eV": 1.86, "kinetic_energy_of_its_rotation_and_vibration_eV": 0.9, "kinetic_energy_of_the_slab_eV": 2.99, "largest_move_of_an_atom_of_the_slab_Å": 1.18}}, "tests_of_the_method": {"The frozen removal energy in r²SCAN on a shifted 2×2 mesh": {"eV": 14.93, "difference_eV": 0.03, "difference_%": 0.2}}, "structure": {"about": "In Å, with atoms counted from 0.", "cell": [[11.709, 0.0, 0.0], [4.018, 10.997, 0.0], [0.0, 0.0, 26.9]], "symbols": ["O", "O", "O", "O", "O", "O", "Sn", "Sn", "Sn", "Sn", "Sn", "Sn", "Sn", "Sn", "Sn", "Sn", "Sn", "Sn", "O", "O", "O", "O", "O", "O", "O", "O", "O", "O", "O", "O", "O", "O", "O", "O", "O", "O", "O", "O", "O", "O", "O", "O", "Sn", "Sn", "Sn", "Sn", "Sn", "Sn", "Sn", "Sn", "Sn", "Sn", "Sn", "Sn", "O", "O", "O", "O", "O", "O", "O", "O", "O", "O", "O", "O", "O", "O", "O", "O", "O", "O", "O", "O", "O", "O", "O", "O", "Sn", "Sn", "Sn", "Sn", "Sn", "Sn", "Sn", "Sn", "Sn", "Sn", "Sn", "Sn", "O", "O", "O", "O", "O", "O", "O", "O", "O", "O", "O", "O", "O", "O", "O", "O", "O", "O", "O", "O", "O", "O", "O", "O", "Sn", "Sn", "Sn", "Sn", "Sn", "Sn", "Sn", "Sn", "Sn", "Sn", "Sn", "Sn", "O", "O", "O", "O", "O", "O", "O", "O", "O", "O", "O", "O", "O", "O", "O", "O", "O", "O"], "positions": [[9.784, 2.749, 2.0], [12.405, 4.582, 2.0], [3.318, 6.415, 2.0], [5.939, 8.248, 2.0], [8.56, 10.081, 2.0], [7.163, 0.916, 2.0], [11.706, 0.0, 3.57], [2.619, 1.833, 3.57], [5.24, 3.666, 3.57], [7.861, 5.498, 3.57], [10.482, 7.331, 3.57], [13.104, 9.164, 3.57], [11.095, 3.666, 3.164], [13.716, 5.498, 3.164], [4.628, 7.331, 3.164], [7.25, 9.164, 3.164], [5.852, 0.0, 3.164], [8.474, 1.832, 3.164], [12.303, 1.937, 3.285], [3.216, 3.77, 3.285], [5.837, 5.603, 3.285], [8.458, 7.436, 3.285], [11.079, 9.269, 3.285], [9.682, 0.104, 3.285], [9.886, 5.394, 3.286], [12.507, 7.226, 3.286], [3.42, 9.059, 3.286], [6.041, 10.892, 3.286], [4.644, 1.728, 3.286], [7.265, 3.561, 3.286], [9.784, 2.749, 4.616], [12.405, 4.582, 4.616], [3.318, 6.415, 4.616], [5.939, 8.248, 4.616], [8.56, 10.08, 4.616], [7.163, 0.916, 4.616], [11.706, 0.0, 5.556], [2.619, 1.833, 5.556], [5.24, 3.666, 5.556], [7.861, 5.499, 5.556], [10.482, 7.332, 5.556], [13.103, 9.165, 5.556], [9.784, 2.749, 6.634], [12.405, 4.582, 6.634], [3.318, 6.415, 6.634], [5.939, 8.248, 6.634], [8.56, 10.081, 6.634], [7.163, 0.916, 6.634], [1.308, 0.916, 6.898], [3.93, 2.749, 6.898], [6.551, 4.582, 6.898], [9.172, 6.415, 6.898], [11.793, 8.248, 6.898], [14.414, 10.081, 6.898], [10.341, 4.743, 6.744], [12.962, 6.576, 6.744], [3.875, 8.409, 6.744], [6.496, 10.242, 6.744], [5.099, 1.077, 6.744], [7.72, 2.91, 6.744], [11.848, 2.589, 6.745], [2.76, 4.422, 6.745], [5.381, 6.254, 6.745], [8.002, 8.087, 6.745], [10.624, 9.92, 6.745], [9.226, 0.756, 6.745], [11.706, 0.0, 8.166], [2.619, 1.833, 8.166], [5.24, 3.666, 8.166], [7.861, 5.498, 8.166], [10.482, 7.331, 8.166], [13.104, 9.164, 8.166], [9.782, 2.748, 8.726], [12.404, 4.581, 8.726], [3.316, 6.414, 8.726], [5.937, 8.247, 8.726], [8.559, 10.08, 8.726], [7.161, 0.915, 8.726], [11.707, 0.0, 10.266], [2.62, 1.833, 10.267], [5.241, 3.666, 10.266], [7.862, 5.499, 10.267], [10.483, 7.332, 10.267], [13.104, 9.164, 10.266], [11.093, 3.665, 9.998], [13.714, 5.497, 9.998], [4.627, 7.33, 9.998], [7.248, 9.163, 9.998], [5.851, -0.001, 9.998], [8.472, 1.832, 9.998], [12.264, 1.993, 10.151], [3.177, 3.826, 10.151], [5.798, 5.659, 10.151], [8.419, 7.492, 10.151], [11.041, 9.325, 10.151], [9.643, 0.16, 10.151], [9.925, 5.338, 10.15], [12.547, 7.171, 10.15], [3.459, 9.004, 10.15], [6.08, 10.837, 10.149], [4.683, 1.673, 10.149], [7.304, 3.506, 10.15], [9.782, 2.749, 11.346], [12.404, 4.582, 11.346], [3.316, 6.415, 11.346], [5.937, 8.248, 11.346], [8.559, 10.081, 11.346], [7.161, 0.917, 11.346], [4.019, 10.996, 12.295], [2.622, 1.831, 12.295], [5.243, 3.664, 12.295], [7.864, 5.497, 12.295], [10.485, 7.331, 12.295], [13.106, 9.163, 12.295], [9.786, 2.749, 13.335], [12.407, 4.582, 13.335], [3.319, 6.415, 13.335], [5.941, 8.248, 13.336], [8.562, 10.081, 13.336], [7.164, 0.916, 13.336], [1.311, 0.917, 13.755], [3.931, 2.75, 13.755], [6.553, 4.582, 13.755], [9.174, 6.415, 13.755], [11.795, 8.248, 13.755], [14.416, 10.081, 13.755], [10.382, 4.688, 13.629], [13.003, 6.521, 13.629], [3.915, 8.354, 13.629], [6.537, 10.186, 13.629], [5.139, 1.022, 13.63], [7.76, 2.855, 13.629], [11.811, 2.644, 13.625], [2.724, 4.477, 13.625], [5.345, 6.309, 13.625], [7.966, 8.142, 13.625], [10.587, 9.975, 13.625], [9.19, 0.811, 13.625], [11.707, 0.002, 14.926], [2.62, 1.835, 14.926], [5.241, 3.668, 14.926], [7.862, 5.501, 14.926], [10.484, 7.334, 14.926], [13.105, 9.167, 14.926]], "held_atoms": [0, 1, 2, 3, 4, 5, 6, 7, 8, 9, 10, 11, 12, 13, 14, 15, 16, 17, 18, 19, 20, 21, 22, 23, 24, 25, 26, 27, 28, 29, 30, 31, 32, 33, 34, 35, 36, 37, 38, 39, 40, 41, 42, 43, 44, 45, 46, 47, 48, 49, 50, 51, 52, 53, 54, 55, 56, 57, 58, 59, 60, 61, 62, 63, 64, 65, 66, 67, 68, 69, 70, 71], "kicked_atoms": [114], "direction_of_the_kick": [0.334, 0.259, 0.906], "moves_of_over_0.2_Å_by_the_end_of_the_trial_at_19.43_eV": {"O 73": [-0.07, -0.04, 0.3], "Sn 84": [0.03, 0.03, 0.46], "Sn 85": [-0.05, -0.02, 0.29], "O 90": [0.08, -0.03, 0.21], "O 96": [-0.02, 0.13, 0.23], "O 103": [0.03, 0.18, 0.36], "O 104": [0.07, 0.03, 0.19], "O 110": [0.0, 0.17, 0.11], "O 111": [-0.06, 0.21, 0.01], "O 112": [-0.19, 0.31, 0.06], "Sn 114": [3.04, 2.62, 6.12], "Sn 115": [0.24, 0.13, 0.65], "Sn 116": [0.2, 0.03, 0.23], "Sn 120": [-0.02, 0.2, 0.08], "O 126": [3.57, -0.36, 4.43], "O 127": [0.28, 0.14, 0.37], "O 128": [0.04, 0.07, 0.36], "O 131": [-0.22, -0.08, 0.23], "O 133": [0.33, 0.11, 0.37], "O 134": [0.18, 0.12, 0.3], "O 135": [-0.05, 0.09, 0.35], "O 136": [-0.08, -0.11, 0.24], "O 137": [-0.17, -0.26, 0.41], "O 140": [0.34, -0.29, 0.15], "O 141": [0.23, 0.0, -0.03], "O 142": [0.44, -1.01, -0.41], "O 143": [-0.22, 0.22, 0.2]}}, "run_times": ["r²SCAN relaxation in VASP (144 atoms): 890 s on 32 vCPUs (AMD EPYC).", "single point in VASP (r²SCAN), 7 runs (142 to 144 atoms): 341 to 2,714 s each on 32 vCPUs (AMD EPYC, Intel Xeon).", "single points of a free atom or molecule in VASP, in several spin states (r²SCAN), 4 runs (1 to 2 atoms): 38 to 170 s each on 16 vCPUs (AMD EPYC).", "a leg of a r²SCAN trajectory in VASP, 33 runs (144 atoms): 2,995 to 15,964 s each on 32 vCPUs (AMD EPYC, Intel Xeon).", "single points in VASP (r²SCAN, r²SCAN+rVV10, PBEsol, RPBE), 2 runs (143 to 144 atoms): 433 to 3,072 s each on 32 vCPUs (AMD EPYC).", "single points of a free atom or molecule in VASP, in several spin states (r²SCAN, r²SCAN+rVV10, PBEsol, RPBE) (1 atoms): 60 s on 16 vCPUs (AMD EPYC).", "r²SCAN single point in VASP, with Bader's charges by critic2 (144 atoms): 361 s on 32 vCPUs (AMD EPYC).", "single points in VASP (r²SCAN, HSE06), 2 runs (143 to 144 atoms): 2,280 to 10,755 s each on 32 vCPUs (AMD EPYC, Intel Xeon).", "single points of a free atom or molecule in VASP, in several spin states (r²SCAN, HSE06) (1 atoms): 67 s on 16 vCPUs (AMD EPYC)."]}